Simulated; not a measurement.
{"material": "amorphous SiO₂/largely crystalline HfO₂ with an oxide layer of 75% V and 25% Y", "family": "dipole layers between amorphous silica and largely crystalline hafnia", "design": {"dopant": "V", "codopant": "Y", "share": 25}, "added_cations_1e14_per_cm2": {"V": 5.44, "Y": 1.81}, "method": "Learned potentials made this structure. NEP89 quenched the two films, and PET-MAD relaxed them, and then, with every mass set to 25 u, melted the middle of the stack at 5000 K, held it at 3200 K for 4.5 ps, cooled it to 1400 K in 9 ps and then to 100 K, and relaxed it. r²SCAN at 500 eV (PAW, Γ point, dipole correction) then relaxed it for up to 12 steps, towards 0.12 eV/Å. Atoms tagged 0 stayed where the potentials put them, and those tagged 2 moved as one body. The undoped stacks' and crystalline oxides' values were calculated beforehand in the DFT code, with the same PAW files. A threshold shift is the vacuum step of a blank, which is the same stack with a layer of HfO₂, less this stack's.", "check_against_measurements": "This method missed its check: for six elements, differences between mean shifts were 0.32 V off, where 0.25 was allowed and predicting no change gives 0.44. That supports a large change's direction, and not its size. The other quantities are unchecked. No measured shift was compared for V. Measured with Y alone, in other stacks: −0.14 V for 0.1 nm of its oxide, and −0.22 V for 0.7 nm (Zheng et al., IEEE Transactions on Electron Devices, 2022).", "limits": "There is no silicon channel, gate metal or fixed charge, and the layer was put at the interface by hand. The potentials have no explicit long-range electrostatics. PET-MAD's energies favour large dipoles more than r²SCAN's do, so it probably exaggerates differences between layers. The slab's free faces can set its gap. The melt's height is fixed by an assumed volume for each oxide, which the added thickness mostly repeats.", "note": "This is one small glass. Its step scatters from glass to glass by 0.6 to 1.2 V, depending on the layer, so only the mean of many is a prediction. A state's shares are as the DFT code divides it among the atoms, and another division would give other shares.", "zero_of_the_shifts": "The blank only adds HfO₂ to HfO₂, which should shift nothing, yet its vacuum step lies 0.26 ± 0.05 V from that of the stack with no layer, for an unknown cause. So the zero of these shifts is unsure by about that much, and those from the blank were mostly more negative than the measured ones.", "threshold_shift_of_all_cells_V": {"mean": -0.318, "standard_error": 0.074, "cells": 126, "mean_from_the_stack_with_no_layer": -0.05}, "r2SCAN": {"vacuum_step_hafnia_less_silica_eV": -1.527, "slab_gap_eV": 1.903, "highest_filled_state_shares": {"O": 0.94, "Si": 0.01, "Hf": 0.05, "V": 0.0, "Y": 0.0}, "lowest_empty_state_shares": {"O": 0.28, "Si": 0.01, "Hf": 0.03, "V": 0.69, "Y": 0.0}, "threshold_shift_V": 0.793, "largest_force_left_eV_per_angstrom": 0.11, "dopants": {"V": {"effective_coordination_number": 3.86, "oxygen_bond_angstrom": 1.722, "share_of_its_oxygens_on_Si": 0.36, "share_of_its_oxygens_on_Hf": 0.56}, "Y": {"effective_coordination_number": 4.62, "oxygen_bond_angstrom": 2.212, "share_of_its_oxygens_on_Si": 0.67, "share_of_its_oxygens_on_Hf": 0.0}}, "Si_O_Si_bridges": 40, "oxygens_on_one_Si": 16, "O_O_bonds": 0}, "structure_from_the_learned_potentials": {"cell_angstrom": [10.5, 10.5, 30.0], "elements": "O O Si O O O O O O O Si O O O Si Si O O Si Si O O Si Si O O Si O Si Si O Si Si Si Si Si O Si Si O Si O Si O O O O O Si O O O O O O Si O O O O O O O Si O O Si O O O O O O Hf Hf Hf O O O Hf O O O O O Hf O O O Hf Hf Hf O O O Hf O O O O O Hf O O O O O O O Hf O O O O Hf O Hf O O Hf Hf O O O Hf O O O O O Hf O Hf Hf Hf Hf O Hf O O O Hf O Hf O O V Y O O O O O O O O V V V O O O Y O V O V O O O", "tags": "10100010110100101111011010000011100011111111101011110000100000100001011122112221211122111112122221211212212122121111121221112222222111121112222111111111111111111111111111", "positions_angstrom": [[8.116, 3.016, 12.287], [10.096, 2.97, 6.155], [1.255, 10.044, 11.432], [10.276, 7.886, 8.278], [8.275, 9.634, 7.635], [0.673, 5.413, 7.397], [6.438, 1.301, 11.604], [6.567, 9.819, 5.49], [1.023, 6.319, 9.854], [10.352, 9.442, 12.009], [7.968, 6.648, 6.504], [6.935, 3.055, 14.925], [10.433, 0.871, 7.7], [6.603, 4.826, 8.496], [4.016, 5.916, 12.585], [10.237, 1.318, 6.145], [1.378, 5.426, 15.763], [0.637, 0.984, 16.786], [5.279, 0.047, 15.379], [1.803, 5.046, 10.471], [8.426, 7.992, 5.648], [3.403, 2.744, 11.16], [1.26, 2.372, 17.453], [3.906, 7.888, 8.054], [2.962, 5.6, 11.422], [9.047, 0.356, 5.521], [1.273, 0.52, 8.531], [5.052, 3.951, 6.674], [8.095, 9.594, 6.022], [8.754, 8.41, 8.587], [4.519, 7.412, 12.195], [3.983, 8.578, 11.216], [3.046, 2.839, 9.561], [2.573, 0.771, 5.991], [4.541, 2.48, 7.125], [5.128, 10.182, 6.155], [2.52, 9.089, 11.717], [7.858, 2.008, 11.072], [8.902, 9.745, 11.358], [5.01, 4.191, 16.879], [6.241, 10.363, 12.364], [5.043, 9.75, 11.541], [1.629, 5.34, 14.137], [2.599, 4.341, 9.229], [0.886, 3.959, 11.225], [2.347, 10.496, 7.426], [1.533, 8.566, 15.389], [4.578, 6.407, 7.905], [8.023, 4.233, 9.244], [7.493, 2.748, 9.707], [8.466, 5.186, 10.434], [5.154, 1.45, 16.141], [7.896, 7.128, 8.073], [5.435, 1.147, 6.837], [3.135, 2.264, 6.329], [9.962, 4.317, 7.117], [8.565, 8.764, 10.132], [4.354, 2.448, 8.732], [2.32, 7.533, 7.815], [6.473, 6.124, 6.147], [8.878, 5.3, 6.394], [1.109, 0.936, 5.31], [4.036, 8.35, 9.617], [0.96, 6.769, 8.291], [9.624, 3.639, 8.564], [4.681, 8.892, 7.04], [5.628, 5.337, 7.298], [1.835, 1.861, 9.207], [3.78, 10.468, 5.231], [7.652, 9.578, 12.399], [0.549, 6.046, 13.232], [1.045, 10.061, 9.81], [5.68, 5.656, 22.758], [6.935, 2.154, 24.34], [5.844, 9.212, 20.642], [8.47, 0.629, 19.578], [8.404, 5.658, 22.945], [5.681, 2.155, 22.758], [5.643, 0.405, 24.714], [5.669, 6.175, 16.977], [5.642, 7.411, 24.714], [4.527, 0.371, 21.132], [6.942, 0.403, 20.838], [2.349, 9.008, 17.73], [0.388, 3.907, 24.706], [9.52, 7.407, 23.233], [10.264, 9.637, 18.887], [9.731, 7.424, 21.027], [4.001, 7.245, 16.549], [0.332, 9.517, 17.018], [0.967, 2.264, 20.607], [6.937, 9.153, 24.34], [9.641, 0.233, 21.168], [3.156, 2.157, 22.954], [5.684, 9.152, 22.756], [9.518, 3.906, 23.232], [0.389, 0.406, 24.707], [4.659, 2.22, 18.72], [8.405, 9.156, 22.946], [4.907, 3.888, 21.087], [8.926, 9.131, 16.376], [4.268, 7.409, 23.244], [4.799, 6.026, 18.885], [8.085, 7.405, 24.763], [2.83, 3.907, 24.766], [8.06, 4.288, 17.19], [5.642, 3.909, 24.715], [7.617, 0.439, 17.626], [8.083, 3.907, 24.758], [1.68, 9.155, 24.339], [9.804, 4.016, 21.007], [0.388, 7.406, 24.707], [2.678, 2.74, 16.619], [6.161, 9.387, 16.093], [8.862, 3.818, 19.013], [6.919, 7.426, 20.883], [5.595, 2.011, 20.597], [0.431, 5.651, 22.75], [3.157, 5.917, 13.982], [1.682, 5.654, 24.338], [6.937, 5.657, 24.339], [1.779, 7.59, 20.386], [4.386, 7.359, 21.066], [9.874, 2.059, 19.264], [9.518, 0.407, 23.234], [3.153, 9.159, 22.954], [2.829, 0.407, 24.769], [3.154, 5.658, 22.952], [0.428, 2.154, 22.752], [8.084, 0.405, 24.761], [4.269, 0.407, 23.245], [1.884, 4.078, 20.759], [3.436, 7.526, 19.193], [0.682, 9.349, 20.713], [8.361, 7.126, 19.528], [4.27, 3.909, 23.243], [9.949, 5.67, 18.997], [5.72, 5.697, 20.667], [1.753, 0.41, 20.9], [0.43, 9.152, 22.752], [8.401, 2.156, 22.945], [1.682, 2.156, 24.338], [2.828, 7.407, 24.767], [0.734, 5.624, 20.666], [7.384, 2.504, 19.63], [6.633, 5.77, 15.306], [0.747, 5.711, 17.366], [5.82, 2.957, 13.134], [1.477, 1.018, 12.16], [3.642, 2.088, 13.531], [5.199, 4.864, 12.679], [0.118, 7.257, 17.19], [7.718, 9.119, 19.197], [1.645, 3.698, 13.704], [2.062, 5.932, 18.396], [8.912, 0.798, 10.868], [2.983, 8.61, 16.164], [7.745, 4.422, 15.475], [4.344, 2.674, 17.148], [7.464, 5.276, 19.726], [5.84, 0.316, 13.877], [9.034, 4.682, 14.483], [9.585, 4.766, 12.226], [7.177, 7.332, 17.672], [2.362, 2.501, 12.598], [0.295, 3.738, 17.52], [7.499, 9.301, 17.256], [4.774, 8.956, 18.995], [3.794, 9.892, 15.31], [1.899, 2.065, 18.877]]}, "structure_after_r2SCAN": {"cell_angstrom": [10.5, 10.5, 30.0], "elements": "O O Si O O O O O O O Si O O O Si Si O O Si Si O O Si Si O O Si O Si Si O Si Si Si Si Si O Si Si O Si O Si O O O O O Si O O O O O O Si O O O O O O O Si O O Si O O O O O O Hf Hf Hf O O O Hf O O O O O Hf O O O Hf Hf Hf O O O Hf O O O O O Hf O O O O O O O Hf O O O O Hf O Hf O O Hf Hf O O O Hf O O O O O Hf O Hf Hf Hf Hf O Hf O O O Hf O Hf O O V Y O O O O O O O O V V V O O O Y O V O V O O O", "tags": "10100010110100101111011010000011100011111111101011110000100000100001011122112221211122111112122221211212212122121111121221112222222111121112222111111111111111111111111111", "positions_angstrom": [[8.064, 2.991, 12.283], [10.096, 2.97, 6.155], [1.24, 10.01, 11.418], [10.276, 7.886, 8.278], [8.275, 9.634, 7.635], [0.673, 5.413, 7.397], [6.409, 1.268, 11.593], [6.567, 9.819, 5.49], [1.014, 6.314, 9.851], [10.331, 9.437, 12.008], [7.968, 6.648, 6.504], [6.876, 2.992, 14.926], [10.433, 0.871, 7.7], [6.603, 4.826, 8.496], [3.979, 5.88, 12.585], [10.237, 1.318, 6.145], [1.356, 5.311, 15.776], [0.55, 0.877, 16.818], [5.203, -0.04, 15.354], [1.764, 5.027, 10.473], [8.426, 7.992, 5.648], [3.399, 2.719, 11.171], [1.159, 2.266, 17.489], [3.906, 7.888, 8.054], [2.913, 5.575, 11.437], [9.047, 0.356, 5.521], [1.273, 0.52, 8.531], [5.052, 3.951, 6.674], [8.095, 9.594, 6.022], [8.754, 8.41, 8.587], [4.489, 7.373, 12.192], [3.961, 8.544, 11.217], [3.047, 2.83, 9.567], [2.573, 0.771, 5.991], [4.541, 2.48, 7.125], [5.128, 10.182, 6.155], [2.491, 9.038, 11.704], [7.821, 1.99, 11.059], [8.882, 9.739, 11.356], [4.925, 4.104, 16.877], [6.216, 10.332, 12.361], [5.016, 9.72, 11.548], [1.609, 5.273, 14.149], [2.589, 4.328, 9.247], [0.84, 3.942, 11.218], [2.347, 10.496, 7.426], [1.442, 8.478, 15.378], [4.578, 6.407, 7.905], [8.026, 4.219, 9.235], [7.484, 2.734, 9.691], [8.467, 5.159, 10.435], [5.08, 1.347, 16.144], [7.896, 7.128, 8.073], [5.435, 1.147, 6.837], [3.135, 2.264, 6.329], [9.962, 4.317, 7.117], [8.55, 8.762, 10.128], [4.354, 2.448, 8.732], [2.32, 7.533, 7.815], [6.473, 6.124, 6.147], [8.878, 5.3, 6.394], [1.109, 0.936, 5.31], [4.037, 8.343, 9.617], [0.96, 6.769, 8.291], [9.624, 3.639, 8.564], [4.681, 8.892, 7.04], [5.628, 5.337, 7.298], [1.842, 1.85, 9.218], [3.78, 10.468, 5.231], [7.632, 9.56, 12.395], [0.51, 5.984, 13.271], [1.033, 10.05, 9.8], [5.465, 5.567, 22.776], [6.719, 2.065, 24.357], [5.667, 9.132, 20.66], [8.292, 0.553, 19.584], [8.188, 5.569, 22.962], [5.465, 2.066, 22.775], [5.427, 0.316, 24.732], [5.56, 6.09, 16.975], [5.426, 7.322, 24.731], [4.349, 0.292, 21.136], [6.766, 0.316, 20.846], [2.263, 8.911, 17.723], [0.173, 3.818, 24.724], [9.304, 7.317, 23.25], [10.156, 9.517, 18.886], [9.55, 7.326, 21.057], [3.907, 7.162, 16.505], [0.241, 9.407, 17.031], [0.784, 2.169, 20.638], [6.722, 9.064, 24.357], [9.453, 0.132, 21.178], [2.94, 2.068, 22.971], [5.468, 9.062, 22.774], [9.302, 3.817, 23.249], [0.173, 0.317, 24.724], [4.525, 2.118, 18.708], [8.189, 9.066, 22.963], [4.737, 3.802, 21.092], [8.83, 9.037, 16.39], [4.052, 7.32, 23.262], [4.681, 5.969, 18.875], [7.869, 7.315, 24.78], [2.614, 3.817, 24.784], [7.963, 4.237, 17.205], [5.426, 3.82, 24.732], [7.508, 0.353, 17.625], [7.867, 3.817, 24.776], [1.464, 9.066, 24.357], [9.6, 3.938, 21.024], [0.172, 7.317, 24.724], [2.592, 2.613, 16.659], [6.077, 9.298, 16.077], [8.706, 3.738, 19.046], [6.742, 7.342, 20.884], [5.421, 1.926, 20.616], [0.216, 5.561, 22.768], [3.126, 5.874, 13.986], [1.466, 5.565, 24.356], [6.721, 5.567, 24.357], [1.604, 7.495, 20.389], [4.196, 7.256, 21.077], [9.711, 1.971, 19.276], [9.303, 0.318, 23.251], [2.937, 9.07, 22.971], [2.613, 0.318, 24.786], [2.938, 5.569, 22.97], [0.212, 2.065, 22.769], [7.869, 0.316, 24.779], [4.053, 0.318, 23.262], [1.678, 3.992, 20.806], [3.282, 7.436, 19.201], [0.508, 9.252, 20.738], [8.194, 7.039, 19.541], [4.054, 3.82, 23.26], [9.815, 5.592, 19.005], [5.55, 5.611, 20.675], [1.567, 0.313, 20.949], [0.214, 9.062, 22.769], [8.185, 2.066, 22.963], [1.466, 2.067, 24.356], [2.612, 7.317, 24.784], [0.555, 5.555, 20.694], [7.214, 2.417, 19.641], [6.564, 5.7, 15.318], [0.653, 5.593, 17.355], [5.792, 2.924, 13.121], [1.48, 0.974, 12.154], [3.641, 2.016, 13.535], [5.166, 4.829, 12.67], [0.018, 7.136, 17.171], [7.576, 9.037, 19.199], [1.647, 3.64, 13.697], [1.957, 5.834, 18.39], [8.883, 0.788, 10.87], [2.896, 8.535, 16.145], [7.683, 4.36, 15.487], [4.263, 2.576, 17.136], [7.295, 5.189, 19.734], [5.806, 0.268, 13.876], [9.001, 4.6, 14.526], [9.543, 4.734, 12.258], [7.069, 7.256, 17.674], [2.369, 2.444, 12.602], [0.198, 3.637, 17.528], [7.401, 9.209, 17.256], [4.629, 8.855, 19.005], [3.713, 9.806, 15.265], [1.756, 1.982, 18.936]]}, "run_times": ["melt and quench of 2 cells with the learned potential PET-MAD, 64 runs (170 atoms): 2,615 to 6,395 s each on 4 vCPUs (AMD EPYC, Intel Xeon).", "r²SCAN relaxation, 128 runs (170 atoms): 99 to 728 s each on 16 vCPUs (AMD EPYC, Intel Xeon).", "HSE06 single point, 4 runs (170 atoms): 606 to 1,028 s each on 16 vCPUs (AMD EPYC, Intel Xeon)."]}